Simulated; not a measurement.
{"material": "amorphous SiO₂/largely crystalline HfO₂ with an oxide layer of 75% Cs and 25% Ga", "family": "dipole layers between amorphous silica and largely crystalline hafnia", "design": {"dopant": "Ga", "codopant": "Cs", "share": 75}, "added_cations_1e14_per_cm2": {"Cs": 5.44, "Ga": 1.81}, "method": "Learned potentials made this structure. NEP89 quenched the two films, and PET-MAD relaxed them, and then, with every mass set to 25 u, melted the middle of the stack at 5000 K, held it at 3200 K for 4.5 ps, cooled it to 1400 K in 9 ps and then to 100 K, and relaxed it. r²SCAN at 500 eV (PAW, Γ point, dipole correction) then relaxed it for up to 12 steps, towards 0.12 eV/Å. Atoms tagged 0 stayed where the potentials put them, and those tagged 2 moved as one body. The undoped stacks' and crystalline oxides' values were calculated beforehand in the DFT code, with the same PAW files. A threshold shift is the vacuum step of a blank, which is the same stack with a layer of HfO₂, less this stack's.", "check_against_measurements": "This method missed its check: for six elements, differences between mean shifts were 0.32 V off, where 0.25 was allowed and predicting no change gives 0.44. That supports a large change's direction, and not its size. The other quantities are unchecked. No measured shift was compared for Cs. No measured shift was compared for Ga.", "limits": "There is no silicon channel, gate metal or fixed charge, and the layer was put at the interface by hand. The potentials have no explicit long-range electrostatics. PET-MAD's energies favour large dipoles more than r²SCAN's do, so it probably exaggerates differences between layers. The slab's free faces can set its gap. The melt's height is fixed by an assumed volume for each oxide, which the added thickness mostly repeats.", "note": "This is one small glass. Its step scatters from glass to glass by 0.6 to 1.2 V, depending on the layer, so only the mean of many is a prediction. A state's shares are as the DFT code divides it among the atoms, and another division would give other shares.", "zero_of_the_shifts": "The blank only adds HfO₂ to HfO₂, which should shift nothing, yet its vacuum step lies 0.26 ± 0.05 V from that of the stack with no layer, for an unknown cause. So the zero of these shifts is unsure by about that much, and those from the blank were mostly more negative than the measured ones.", "threshold_shift_of_all_cells_V": {"mean": -1.679, "standard_error": 0.126, "cells": 123, "mean_from_the_stack_with_no_layer": -1.419}, "r2SCAN": {"vacuum_step_hafnia_less_silica_eV": 0.509, "slab_gap_eV": 2.939, "highest_filled_state_shares": {"O": 0.92, "Si": 0.0, "Hf": 0.06, "Cs": 0.02, "Ga": 0.0}, "lowest_empty_state_shares": {"O": 0.68, "Si": 0.3, "Hf": 0.0, "Cs": 0.02, "Ga": 0.0}, "threshold_shift_V": -1.485, "largest_force_left_eV_per_angstrom": 0.714, "dopants": {"Cs": {"effective_coordination_number": 4.92, "oxygen_bond_angstrom": 3.064, "share_of_its_oxygens_on_Si": 0.38, "share_of_its_oxygens_on_Hf": 0.58}, "Ga": {"effective_coordination_number": 3.9, "oxygen_bond_angstrom": 1.869, "share_of_its_oxygens_on_Si": 0.0, "share_of_its_oxygens_on_Hf": 0.86}}, "Si_O_Si_bridges": 47, "oxygens_on_one_Si": 2, "O_O_bonds": 0}, "structure_from_the_learned_potentials": {"cell_angstrom": [10.5, 10.5, 30.0], "elements": "O O O O O O Si O Si Si Si O O O O O Si Si Si O O O O O O Si Si Si O O O Si O O O O Si O O O O Si O O O O Si Si O O Si Si O O Si O O O O O Si Si Si Si O O O Si O O O Si O O Hf O O Hf O Hf O O O Hf O Hf O O O O Hf O Hf Hf Hf Hf O O O O O O Hf O O O Hf O Hf O O O O Hf O O Hf Hf O O O Hf O O Hf O Hf O O O Hf Hf O O O Hf Hf O O O O Hf O O O Cs Cs O O Cs Cs O O Cs Ga O Ga Cs", "tags": "10111001101101000101001001100010000101111001000010001111001111100101010121112212222122111221211121121122211112112222121221122112211122122111222111111111111111", "positions_angstrom": [[8.074, 2.579, 9.891], [5.072, 6.774, 6.418], [5.94, 5.769, 9.647], [8.154, 4.401, 11.755], [1.037, 8.239, 11.924], [7.881, 7.636, 6.08], [1.552, 8.604, 6.423], [6.23, 8.373, 10.722], [4.366, 5.357, 9.66], [4.148, 9.952, 6.255], [8.97, 0.328, 12.978], [3.783, 6.378, 10.772], [2.979, 3.093, 6.325], [3.8, 2.068, 12.284], [3.766, 5.393, 8.147], [9.77, 1.144, 8.512], [4.413, 2.364, 6.556], [6.76, 9.851, 11.124], [8.202, 1.289, 8.916], [4.194, 3.84, 10.27], [1.189, 4.68, 7.907], [5.832, 3.13, 6.248], [2.584, 10.28, 12.198], [2.469, 7.542, 7.287], [9.342, 5.638, 5.359], [0.972, 6.69, 11.533], [3.962, 0.53, 11.756], [9.357, 4.074, 5.806], [6.7, 7.83, 8.272], [0.802, 9.751, 7.286], [1.09, 6.516, 9.903], [0.252, 5.694, 8.768], [4.373, 0.968, 5.708], [9.897, 6.681, 7.767], [2.63, 5.498, 5.824], [8.159, 6.772, 10.327], [3.447, 0.871, 8.709], [8.568, 1.862, 12.391], [0.832, 10.011, 9.982], [6.164, 2.814, 11.765], [10.022, 6.096, 11.977], [7.42, 2.819, 6.528], [1.883, 1.278, 8.526], [4.382, 4.632, 12.718], [0.444, 3.66, 5.718], [4.423, 2.023, 8.145], [1.805, 4.212, 6.45], [0.62, 0.262, 8.526], [8.963, 0.221, 14.52], [3.784, 10.035, 7.848], [9.432, 7.019, 6.227], [6.34, 7.835, 6.694], [7.391, 0.124, 9.785], [9.744, 4.798, 9.688], [6.716, 7.189, 9.73], [2.003, 5.811, 12.414], [8.34, 2.939, 5.12], [7.462, 1.465, 7.461], [4.168, 7.17, 13.418], [3.83, 0.566, 10.182], [4.655, 3.364, 11.773], [8.954, 5.516, 10.914], [3.647, 6.114, 12.421], [3.541, 6.37, 6.873], [8.438, 3.956, 7.204], [7.984, 9.779, 12.173], [2.795, 9.296, 5.55], [7.729, 2.858, 11.447], [5.598, 9.187, 6.13], [0.011, 0.158, 12.357], [0.24, 7.899, 5.684], [1.127, 9.798, 11.577], [7.772, 3.158, 22.862], [3.948, 4.535, 17.514], [2.42, 6.883, 20.704], [6.274, 6.076, 18.652], [7.771, 10.159, 22.862], [3.933, 1.404, 23.359], [0.794, 4.75, 17.371], [1.267, 6.653, 24.454], [7.815, 1.406, 24.819], [10.299, 6.655, 23.06], [10.298, 3.155, 23.062], [7.533, 3.244, 20.664], [2.562, 4.904, 24.83], [1.268, 3.153, 24.455], [0.21, 8.467, 17.48], [3.45, 2.88, 19.201], [8.963, 1.506, 21.258], [7.815, 4.906, 24.817], [6.522, 3.153, 24.449], [3.86, 10.374, 19.047], [9.185, 4.904, 23.347], [2.343, 2.92, 20.868], [4.701, 5.001, 19.398], [7.807, 10.051, 20.77], [0.121, 1.404, 24.875], [0.722, 6.358, 19.771], [1.322, 1.114, 20.634], [5.375, 1.403, 24.88], [5.253, 1.564, 17.128], [6.206, 4.113, 15.934], [1.268, 10.153, 24.455], [0.121, 4.905, 24.876], [2.521, 6.657, 22.873], [8.84, 4.861, 21.014], [9.902, 4.96, 18.89], [3.738, 8.406, 21.325], [4.996, 1.49, 19.051], [10.298, 10.154, 23.064], [1.435, 8.742, 20.298], [3.832, 1.441, 21.273], [5.046, 10.154, 23.067], [6.522, 6.653, 24.448], [2.562, 1.407, 24.831], [5.374, 8.403, 24.88], [2.066, 3.313, 17.589], [9.185, 1.404, 23.347], [0.826, 3.531, 19.767], [2.52, 3.158, 22.872], [7.772, 6.658, 22.862], [7.408, 6.675, 20.552], [3.6, 6.647, 19.218], [2.563, 8.406, 24.829], [3.934, 8.404, 23.357], [9.032, 8.391, 21.264], [10.254, 8.231, 19.273], [5.375, 4.904, 24.88], [7.814, 8.405, 24.816], [6.6, 1.163, 20.243], [2.842, 10.116, 20.696], [10.216, 1.556, 19.464], [0.12, 8.403, 24.877], [5.046, 3.154, 23.067], [2.926, 2.753, 15.88], [6.522, 10.153, 24.449], [9.186, 8.404, 23.346], [8.799, 6.785, 19.124], [6.232, 4.961, 20.97], [6.648, 8.53, 20.296], [5.046, 6.653, 23.065], [3.933, 4.903, 23.358], [2.52, 10.16, 22.873], [3.345, 4.852, 21.132], [9.226, 10.218, 19.267], [2.617, 6.941, 16.458], [1.471, 10.416, 15.707], [5.476, 10.484, 11.959], [8.864, 3.039, 19.124], [1.023, 2.92, 11.253], [6.787, 6.377, 14.245], [6.178, 3.414, 18.966], [0.744, 1.758, 17.742], [9.359, 3.061, 15.43], [6.905, 4.65, 17.575], [8.64, 4.927, 17.298], [4.688, 3.17, 16.361], [7.54, 9.473, 16.855]]}, "structure_after_r2SCAN": {"cell_angstrom": [10.5, 10.5, 30.0], "elements": "O O O O O O Si O Si Si Si O O O O O Si Si Si O O O O O O Si Si Si O O O Si O O O O Si O O O O Si O O O O Si Si O O Si Si O O Si O O O O O Si Si Si Si O O O Si O O O Si O O Hf O O Hf O Hf O O O Hf O Hf O O O O Hf O Hf Hf Hf Hf O O O O O O Hf O O O Hf O Hf O O O O Hf O O Hf Hf O O O Hf O O Hf O Hf O O O Hf Hf O O O Hf Hf O O O O Hf O O O Cs Cs O O Cs Cs O O Cs Ga O Ga Cs", "tags": "10111001101101000101001001100010000101111001000010001111001111100101010121112212222122111221211121121122211112112222121221122112211122122111222111111111111111", "positions_angstrom": [[7.958, 2.62, 9.806], [5.072, 6.774, 6.418], [5.963, 5.795, 9.661], [8.062, 4.465, 11.677], [0.891, 8.299, 11.913], [7.881, 7.636, 6.08], [1.552, 8.604, 6.423], [6.296, 8.386, 10.733], [4.39, 5.362, 9.651], [4.148, 9.952, 6.255], [8.948, 0.469, 12.981], [3.768, 6.412, 10.698], [2.979, 3.093, 6.325], [3.765, 2.075, 12.26], [3.766, 5.393, 8.147], [9.77, 1.144, 8.512], [4.413, 2.364, 6.556], [6.77, 9.879, 11.163], [8.202, 1.289, 8.916], [4.221, 3.848, 10.234], [1.189, 4.68, 7.907], [5.832, 3.13, 6.248], [2.546, 10.288, 12.141], [2.469, 7.542, 7.287], [9.342, 5.638, 5.359], [0.949, 6.756, 11.516], [3.935, 0.532, 11.737], [9.357, 4.074, 5.806], [6.7, 7.83, 8.272], [0.802, 9.751, 7.286], [1.056, 6.582, 9.88], [0.252, 5.694, 8.768], [4.373, 0.968, 5.708], [9.897, 6.681, 7.767], [2.63, 5.498, 5.824], [8.224, 6.787, 10.294], [3.447, 0.871, 8.709], [8.549, 1.936, 12.271], [0.802, 9.995, 9.96], [6.121, 2.84, 11.77], [10.063, 6.014, 11.972], [7.42, 2.819, 6.528], [1.883, 1.278, 8.526], [4.3, 4.666, 12.664], [0.444, 3.66, 5.718], [4.423, 2.023, 8.145], [1.805, 4.212, 6.45], [0.62, 0.262, 8.526], [8.918, 0.567, 14.528], [3.784, 10.035, 7.848], [9.432, 7.019, 6.227], [6.34, 7.835, 6.694], [7.416, 0.129, 9.808], [9.774, 4.765, 9.67], [6.766, 7.202, 9.742], [2.052, 6.002, 12.416], [8.34, 2.939, 5.12], [7.462, 1.465, 7.461], [4.302, 7.274, 13.271], [3.9, 0.54, 10.156], [4.607, 3.383, 11.752], [8.988, 5.502, 10.876], [3.703, 6.204, 12.36], [3.541, 6.37, 6.873], [8.438, 3.956, 7.204], [7.968, 9.85, 12.243], [2.795, 9.296, 5.55], [7.668, 2.916, 11.372], [5.598, 9.187, 6.13], [-0.016, 0.236, 12.362], [0.24, 7.899, 5.684], [1.062, 9.855, 11.566], [7.281, 3.996, 22.692], [3.447, 5.349, 17.328], [1.953, 7.714, 20.523], [5.782, 6.885, 18.411], [7.281, 10.997, 22.692], [3.443, 2.243, 23.189], [0.343, 5.613, 17.218], [0.777, 7.492, 24.284], [7.325, 2.245, 24.649], [9.809, 7.494, 22.89], [9.808, 3.993, 22.892], [7.04, 4.077, 20.511], [2.072, 5.742, 24.66], [0.778, 3.992, 24.285], [-0.312, 9.144, 17.35], [2.941, 3.695, 19.004], [8.47, 2.332, 21.077], [7.324, 5.744, 24.647], [6.032, 3.991, 24.279], [3.29, 11.239, 18.85], [8.695, 5.743, 23.177], [1.875, 3.763, 20.702], [4.21, 5.859, 19.198], [7.321, 10.873, 20.587], [-0.369, 2.242, 24.705], [0.233, 7.164, 19.65], [0.839, 1.961, 20.484], [4.885, 2.241, 24.71], [4.712, 2.36, 16.95], [5.73, 4.819, 15.796], [0.778, 10.991, 24.285], [-0.369, 5.743, 24.706], [2.031, 7.496, 22.703], [8.352, 5.68, 20.857], [9.411, 5.771, 18.693], [3.258, 9.243, 21.143], [4.486, 2.309, 18.894], [9.807, 10.992, 22.894], [0.971, 9.578, 20.095], [3.355, 2.288, 21.081], [4.556, 10.992, 22.897], [6.032, 7.491, 24.278], [2.072, 2.245, 24.661], [4.884, 9.241, 24.71], [1.515, 4.114, 17.444], [8.695, 2.242, 23.177], [0.361, 4.349, 19.552], [2.03, 3.997, 22.702], [7.282, 7.496, 22.692], [6.953, 7.498, 20.46], [3.093, 7.483, 18.998], [2.072, 9.244, 24.659], [3.444, 9.242, 23.187], [8.547, 9.211, 21.084], [9.773, 9.015, 19.158], [4.885, 5.742, 24.71], [7.324, 9.244, 24.646], [6.11, 1.973, 20.055], [2.345, 10.946, 20.551], [9.728, 2.379, 19.35], [-0.37, 9.241, 24.707], [4.556, 3.992, 22.897], [2.374, 3.606, 15.678], [6.032, 10.991, 24.279], [8.695, 9.242, 23.176], [8.302, 7.557, 18.978], [5.747, 5.812, 20.776], [6.185, 9.334, 20.105], [4.556, 7.491, 22.895], [3.443, 5.742, 23.188], [2.03, 10.998, 22.703], [2.878, 5.691, 20.93], [8.761, 11.042, 19.091], [2.124, 7.589, 16.138], [1.372, 11.042, 16.086], [5.448, 10.472, 11.976], [8.378, 3.866, 18.972], [0.893, 3.3, 13.298], [6.985, 6.585, 14.118], [5.686, 4.219, 18.792], [0.197, 2.57, 17.562], [7.927, 2.776, 16.009], [6.435, 5.424, 17.405], [8.169, 5.688, 17.06], [4.146, 3.986, 16.2], [7.073, 9.324, 16.814]]}, "run_times": ["melt and quench of 2 cells with the learned potential PET-MAD, 64 runs (158 atoms): 3,193 to 6,081 s each on 4 vCPUs (AMD EPYC).", "r²SCAN relaxation, 125 runs (158 atoms): 126 to 1,366 s each on 16 vCPUs (AMD EPYC, Intel Xeon).", "HSE06 single point, 4 runs (158 atoms): 643 to 978 s each on 16 vCPUs (AMD EPYC, Intel Xeon)."]}